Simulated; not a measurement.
{"formula": "KCoF4", "space_group": "Cmcm", "property": "effective masses", "method": {"name": "r²SCAN+U without spin–orbit coupling or phonons, as the bare bands' conductivity masses, averaged over each edge's carriers at 300 K", "program": "The DFT code and BoltzTraP2 26.3.1"}, "notes": ["A carrier's mass is the harmonic mean over directions.", "The distance to the next band is the least at one k-point, among the states within 0.1 eV of the edge.", "The masses are averaged over magnetic domains.", "The moments are held in their order, which a real crystal may have lost at 300 K. Another order, even of nearly the same energy, can halve or double a heavy mass.", "Values are capped at 50 mₑ. A heavier mass is only rough, and the interpolation's noise can make it far too light.", "These masses can depend strongly on the U, and with the same U two codes differed by a quarter in one of our tests. Real carriers in such a crystal may hop as small polarons, which are left out.", "The remaining notes are on the crystal's structure and ground state.", "In our tests on five chlorides and bromides, the gap in r²SCAN with a U was up to 1.5 eV too narrow. We have tested no fluoride, whose gap may be several eV too narrow.", "r²SCAN+U can choose the wrong magnetic order, or give one to a crystal that really has none."], "caution": "Some of these results are doubtful; see the notes after them.", "values": {"electron_mass_mₑ": "over 50", "electron_masses_by_direction_mₑ": {"along c": "over 50", "along b": "over 50", "along a": "over 50"}, "electron_density_of_states_mass_mₑ": "over 50", "distance_to_the_next_conduction_band_of_its_spin_eV": 0.0, "hole_mass_mₑ": 4.9, "hole_masses_by_direction_mₑ": {"along a": 3.0, "along c": 3.7, "along b": "over 50"}, "hole_density_of_states_mass_mₑ": 8.2, "effective_density_of_valence_states_at_300_K_per_cm3": 5.9e+20, "distance_to_the_next_valence_band_of_its_spin_eV": 0.0}, "structure": {"cell": {"a": 3.953, "b": 11.684, "c": 7.676}, "sites": [["K", "4c", 0, 0.2762, 0.25], ["Co", "4a", 0, 0, 0], ["F", "4b", 0, 0.5, 0], ["F", "4c", 0, 0.0378, 0.25], ["F", "8f", 0, 0.153, 0.5484]], "relaxed_in": "r²SCAN+U (U = 2.3 eV on Co)", "starting_structure": "a calculated one, made by putting other elements into a structure from the Materials Project or the Crystallography Open Database and relaxing it with the learned potential PET-OMat"}, "ground_state": {"method": "r²SCAN+U", "program": "dft", "energy_above_hull_meV_per_atom": 9, "magnetic_order": "antiferromagnetic"}, "notes_on_the_results": {"notes": ["Electrons: 160 mₑ along c, 200 along b and 570 along a, with a harmonic mean of 230. Their density-of-states mass, with all bands and valleys, is 55 mₑ. Two bands of one spin meet at the edge, to within 5 meV.", "Holes: 3.04 mₑ along a, 3.66 along c and over 190 along b, with a harmonic mean of 4.94. Their density-of-states mass, with all bands and valleys, is 8.19 mₑ. At the edge's own wavevector, the next band of its spin lies 0.27 eV lower. Among the states within 0.1 eV of the edge, that vertical distance falls to zero.", "The magnetic cell is twice as large as the crystal's primitive cell. That folds the bands, so the next band can be the same one, brought from another wavevector.", "The remaining notes are on the crystal's structure and ground state.", "The crystal lies 9 meV per atom above another structure of this formula, one built by analogy with a form of KMnF₄, in space group Pbcm."], "on_the_method": {"known_error": "We have no test on magnets or on bands as narrow as its electrons' and holes', whose masses depend strongly on the functional and the U, and whose real carriers often hop as small polarons."}}, "run_times": {"this_property": ["r²SCAN+U single point with band energies, 6 runs (24 atoms, 120 k-points, spin-polarised): from 11 s (bands at 1 k-point) to 4.1 min (bands at 320 k-points) on 16 vCPUs, summing to 8.3 min.", "BoltzTraP2, band interpolation and Boltzmann transport (24 atoms, 20 bands, 568 irreducible k-points): 8 s on 4 vCPUs (AMD EPYC).", "Together these used 2.2 vCPU-hours."]}}